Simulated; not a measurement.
{"formula": "Cs2Sn2SeS2", "space_group": "C2/m", "property": "Mössbauer parameters", "of": {"nucleus": "119Sn"}, "method": {"name": "r²SCAN+rVV10", "program": "dft", "known_error": "In our tests its isomer shifts missed 27 measured ones by 0.12 mm/s on average, and its splittings were typically a quarter off, and too large for tin(II)."}, "notes": ["The parameters are for atoms at rest. Velocities are for the γ ray of 23.87 keV. The splitting has the sign of eQVzz, for the excited level's tabulated quadrupole moment Q of −132 mb (Stone, IAEA, INDC(NDS)-0833, 2021).", "The isomer shift is against CaSnO₃ or SnO₂, from the density at the nucleus by a straight line that is fitted to the measured shifts of 27 sites. How well it ranks similar crystals hasn't been tested.", "Spin–orbit coupling is left out, which can move the gradients at and beside Sn. In our tests it moved some heavy elements' by next to nothing, and Bi's in Bi₂Se₃ by over half."], "caution": "The crystal's structure or ground state is in some doubt; see the notes after the results.", "values": {"sites": {"Sn": {"isomer_shift_mm_per_s": 2.98, "quadrupole_splitting_mm_per_s": 0.63, "Vzz_1e21_V_per_m2": -7.52, "asymmetry": 0.31, "Vzz_axis": "at 58° to its shortest bond (to S)"}}}, "structure": {"cell": {"a": 13.615, "b": 3.99, "c": 10.055, "beta": 122.24}, "sites": [["Cs", "4i", 0.4452, 0, 0.6655], ["Sn", "4i", 0.2284, 0, 0.1198], ["Se", "2a", 0, 0, 0], ["S", "4i", 0.1962, 0, 0.6797]], "relaxed_in": "r²SCAN+rVV10", "starting_structure": "a calculated one from the Alexandria database"}, "ground_state": {"method": "r²SCAN+rVV10", "program": "dft", "energy_above_hull_meV_per_atom": 59, "magnetic_order": "none"}, "notes_on_the_results": {"notes": ["By Löwdin's projections, Sn's valence shell holds 1.65 s and 1.91 p electrons, of which the p orbital along the axis of Vzz holds 0.72 electrons, and the two across it 0.59 each on average. These counts move charge from anions to cations, so they compare only between sites with like neighbours, and to about 0.03 electron. In our tests an imbalance of under 0.2 electron followed the gradient poorly. In a few test crystals an s electron was worth about +3.6 mm/s of shift, and a p electron −0.4.", "The remaining notes are on the crystal's structure and ground state.", "At its size, the gap in r²SCAN+rVV10 is typically 20 to 40% too narrow, by our tests, and can be under half the real one."]}, "run_times": {"this_property": ["r²SCAN+rVV10 single point with electric field gradients (7 atoms, 180 k-points): 24 s on 4 vCPUs (Intel Xeon).", "r²SCAN+rVV10 single point (7 atoms, 180 k-points): 34 s on 4 vCPUs (Intel Xeon).", "Together these used 3.9 vCPU-minutes."]}}